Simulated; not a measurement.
{"property": "core-level binding energies and their shifts (XPS)", "surface": "Ir(111), with a quarter layer of O in fcc hollows (2×2)", "species": "CF (carbon monofluoride), adsorbed whole. Its C is bonded to 1 Ir and 1 O of the surface. Within the slab 2 Ir–O bonds opened.", "structure_from": "r²SCAN+rVV10 in our DFT code relaxed it, after a search with a learned potential. It's the lowest structure found in which the adsorbate stays whole, but the search also met a lower product of a reaction. In that functional it lies at -5.55 eV from the clean slab and the free adsorbate.", "series": ["Core levels after adsorption of CFx on Ir(111), with a quarter layer of O in fcc hollows (2×2), changing the number of F"], "slab": "The slab was cut from the bulk crystal, with 4 atomic layers. The lowest 2 are held at the bulk's places. Here its cell has 64 Ir, 4 O, C and F in all, on 1.02 nm², which makes 0.98 of the added species per nm².", "definition": "A binding energy is the energy that takes one electron out of that atom's core shell, with the other electrons relaxed and the nuclei held, as in the main line of an X-ray photoelectron spectrum (XPS). It counts from the Fermi level. For a shift from a gas, the clean face's work function is added. A shift is this line less the other, so that a positive one is a higher binding energy. Its initial-state part is the change in the depth of the shell's Kohn–Sham level without a hole, and its final-state part is the rest, which is negative where the hole is better screened. Satellites, multiplets and vibrations are left out.", "method": "Plane-wave PAW DFT in VASP 6.6.1, in r²SCAN, RPBE and PBEsol, all on that one structure, with a cutoff of 450 eV, real-space projectors, Gaussian smearing of 0.15 eV, a shifted 3×3 mesh, and the Coulomb kernel cut off across the vacuum. The PAW files are Ir, O, C and F. Each energy is the difference of two self-consistent total energies, with and without the hole (ΔSCF). The hole is spherical and has no spin, and the rest of the core is frozen. The runs have no spin. The electron goes to the Fermi level. Our own classical correction, for a charge and its mirror image with the calculated dipole, takes out the repulsion of the hole's periodic images. Charges are Bader's, from critic2, and count the hole's own. They're only a rough guide to a shift, since a hole makes its atom's basin swell, and the border between two atoms of one element moves easily. So a species' gain of Bader electrons overstates what the hole draws from the slab, most of all where its atom is bonded to the surface. A bond here is a distance within about 0.4 Å of the sum of two covalent radii.", "scale": "The calculation gives only differences, so each functional is made to match one measured line of each element, which no shift depends on: C 1s at 290.84 eV in CH4 gas (as given by Wang and Chong, 2025); F 1s at 694.31 eV in HF gas (as given by Beach, 1985); Ir 4f7/2 at 60.8 eV from the Fermi level in iridium (as given by the X-Ray Data Booklet); O 1s at 539.9 eV in H2O gas (as given by Ozaki et al., 2016).", "known_errors": "Our lab check was on faces of metals, clean and with atoms or small molecules. r²SCAN missed 19 measured shifts of the substrate's own top atoms by 0.07 eV on average, or 20% of their mean size (RPBE by 0.06 eV and PBEsol by 0.06 eV), and by 0.1 at most, and had the right sign in 15 of the 15 of 0.2 eV or more. It missed 34 binding energies by 0.20 eV on average, or 0.05% (RPBE by 0.26 eV and PBEsol by 0.27 eV), and by 0.7 at most. In a change of those from one species or surface to another it missed by 0.29 eV, or 23% of the changes' mean size. That met our own marks. It had no case like this one, with such a species on this sort of substrate, so these values' errors may be larger. On the molecules by which we chose the PAW files, r²SCAN's shifts differed on average from those of all-electron PySCF, whose whole core relaxes, by 0.05 eV for C (1%; 10 molecules; 0.03 eV in the final-state part alone), 0.03 eV for F (3%; 8 molecules; 0.01 eV in the final-state part alone) and 0.03 eV for O (2%; 8 molecules; 0.05 eV in the final-state part alone). No all-electron calculation has tested the frozen core of Ir. In tests on Al, Cu or Ru, a line moved by 0.02 eV on average and 0.07 at most with the holes twice as far apart, at the same coverage (6 holes, in PBEsol); by 0.01 eV on average and 0.02 at most with a finer k-mesh (6 holes, in PBEsol); by 0.04 eV on average and 0.14 at most with a cutoff of 600 eV and exact projectors (6 holes, in r²SCAN). At the top of a tall species the holes' distance moved one by 0.11 eV. No thicker slab of a metal was tested. No shift of a surface species from a free molecule was checked against measurements, and such a one also has the error of the face's vacuum level. The lines are for this coverage, and include the field of the species in the other cells. In three PBEsol tests outside metals, a quarter of the coverage moved a line by 0.14 to 0.37 eV, or 14 to 27% of the species' change to the vacuum level. A line also depends on its structure: bonds 0.02 Å shorter moved one molecule's Hf 4f by 0.22 eV.", "substrate": {"about": "Its own lines are of a hole in a supercell of 64 atoms of the bulk crystal, at the slab's calculated lattice. The scales' crystals have lattices of their own, so even a pure metal's line can differ a little from the one that sets its scale.", "binding_energy_eV": {"Ir 4f7/2": {"r²SCAN": 60.81, "RPBE": 60.81, "PBEsol": 60.81}}, "clean_face's_work_function_eV": {"r²SCAN": 5.71, "RPBE": 5.47, "PBEsol": 5.73}, "work_function_with_the_species_in_r²SCAN_eV": 5.88}, "lines": [{"line": "C 1s", "atom": "C1", "which_is": "C in CF, bonded to F, and to O and Ir of the surface", "atoms_like_it_with_itself": 1, "bond_lengths_ang": {"F": [1.32], "surface O": [1.25], "surface Ir": [1.96]}, "height_over_the_clean_face's_outermost_heavy_atom_ang": 0.7, "binding_energy_eV": {"r²SCAN": 287.19, "RPBE": 287.05, "PBEsol": 287.22}, "shifts": [{"from": "free CH4's C bonded to 4 H", "eV": {"r²SCAN": 2.06, "RPBE": 1.68, "PBEsol": 2.11}, "initial-state_part_in_r²SCAN_eV": 6.24, "final-state_part_in_r²SCAN_eV": -4.18}], "in_r²SCAN": {"bader_charge_without_and_with_the_hole_e": [1.42, 0.51], "species'_gain_of_bader_electrons_with_the_hole": 1.59, "correction_for_the_hole's_images_already_included_eV": 0.0}}, {"line": "F 1s", "atom": "F2", "which_is": "F in CF, bonded to C", "atoms_like_it_with_itself": 1, "bond_lengths_ang": {"C": [1.32]}, "height_over_the_clean_face's_outermost_heavy_atom_ang": 1.8, "binding_energy_eV": {"r²SCAN": 686.01, "RPBE": 686.05, "PBEsol": 686.09}, "shifts": [{"from": "free HF's F bonded to H", "eV": {"r²SCAN": -2.58, "RPBE": -2.79, "PBEsol": -2.49}, "initial-state_part_in_r²SCAN_eV": 1.95, "final-state_part_in_r²SCAN_eV": -4.53}], "in_r²SCAN": {"bader_charge_without_and_with_the_hole_e": [-0.65, 0.03], "species'_gain_of_bader_electrons_with_the_hole": 0.63, "correction_for_the_hole's_images_already_included_eV": -0.07}}, {"line": "Ir 4f7/2", "atom": "Ir3", "which_is": "surface Ir bonded to 9 Ir, and to C of the species", "atoms_like_it_with_itself": 1, "bond_lengths_ang": {"Ir": "2.69 to 2.79", "species C": [1.96]}, "height_over_the_clean_face's_outermost_heavy_atom_ang": -1.1, "binding_energy_eV": {"r²SCAN": 60.62, "RPBE": 60.6, "PBEsol": 60.59}, "shifts": [{"from": "the substrate's own line", "eV": {"r²SCAN": -0.19, "RPBE": -0.2, "PBEsol": -0.21}, "initial-state_part_in_r²SCAN_eV": -0.44, "final-state_part_in_r²SCAN_eV": 0.25}], "in_r²SCAN": {"bader_charge_without_and_with_the_hole_e": [0.07, -0.1], "correction_for_the_hole's_images_already_included_eV": 0.0}}, {"line": "O 1s", "atom": "O4", "which_is": "surface O bonded to Ir, and to C of the species", "atoms_like_it_with_itself": 1, "bond_lengths_ang": {"Ir": [2.19], "species C": [1.25]}, "height_over_the_clean_face's_outermost_heavy_atom_ang": 0.9, "binding_energy_eV": {"r²SCAN": 531.01, "RPBE": 531.04, "PBEsol": 531.17}, "in_r²SCAN": {"bader_charge_without_and_with_the_hole_e": [-1.11, -0.73], "correction_for_the_hole's_images_already_included_eV": -0.01}}], "agreement_of_the_functionals": {"shifts_whose_sign_they_agree_on": 3, "shifts_whose_sign_they_disagree_on": 0, "their_mean_span": "0.25 eV, or 16% of the shifts' mean size"}, "clean_face's_top_atoms'_binding_energies_in_r²SCAN_eV": ["O bonded to 3 Ir, 0.0 Å deep: 530.22", "Ir bonded to O and 9 Ir, 1.2 Å deep: 60.71", "Ir bonded to 9 Ir, 1.3 Å deep: 60.08", "Ir bonded to 12 Ir, 3.4 Å deep: 60.88"], "structure": {"about": "In Å, with z along the outward normal. The atoms with lines are numbered, and the rest of the species and the slab's nearest atoms follow.", "cell_ang": [[10.844, 0.0, 0.0], [-5.422, 9.391, 0.0], [0.0, 0.0, 20.0]], "atoms": ["C1 0.00 0.00 0.00", "F2 -0.37 -0.64 1.10", "Ir3 -0.37 -0.66 -1.81", "O4 0.62 1.06 0.19", "Ir 0.97 1.67 -1.89", "Ir 2.35 -0.71 -1.96", "Ir 1.00 -3.02 -1.87", "Ir 0.95 0.09 -4.10", "Ir -1.81 -2.99 -1.85", "Ir -3.11 -0.74 -1.86", "Ir -1.77 1.72 -1.90", "Ir -0.40 -2.24 -4.10", "Ir -1.75 0.09 -4.11", "O -3.13 0.87 -0.63", "O -0.42 -3.82 -0.63"]}, "run_times": ["the ground state of a slab in VASP, in PBEsol and then RPBE and then r²SCAN (70 atoms): 3,062 s on 16 vCPUs (AMD EPYC).", "a core hole of a slab in VASP, in PBEsol and then RPBE and then r²SCAN, 4 runs (70 atoms): 1,663 to 2,191 s each on 16 vCPUs (AMD EPYC, Intel Xeon)."]}